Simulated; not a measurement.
{"material": "amorphous NbTaO₅ on GaN", "family": "amorphous insulators on GaN and silicon carbide", "design": {"channel": "GaN", "host": "Nb", "guest": "Ta", "share": 0.5, "nitrogen": 0}, "what": "one periodic stack of amorphous NbTaO₅ and GaN(0001), with two interfaces", "formula": "Ga120Nb15Ta15H18N120O84", "method": "Quenched from the melt with the learned potential PET-MAD, and partly relaxed in r²SCAN with the channel's inner planes held. The barriers use this stack's line-up, HSE06 edges for the channel, and dielectric-dependent PBE0 edges for the vibrating glass. The channel is two mirrored halves, whose backs are capped with hydrogen and face each other across a gap.", "check_against_measurements": {"summary": "Barriers for holes were compared with 18 photoemission values from three groups, mostly of simple oxides on GaN. A change of insulator within one group's values was 0.63 eV off, against 1.03 eV for predicting no change, but among the metal oxides alone it was hardly better than predicting no change. Barriers for electrons failed the same check (1.6 eV off, no better than no change), and oxynitrides, the interface's own dipole and the other properties are unchecked.", "properties": {"barrier for holes": {"bar": "missed, with an error in a change of 0.63 eV, where 0.5 was allowed and predicting no change gives 1.03", "least_change_taken_as_resolved": "0.65 eV"}}, "failed": {"barrier for electrons": "an error in a change of 1.63 eV, against a bar of 0.50 and 1.60 for predicting no change"}}, "known_limit": "Against 12 measured cases on GaN and SiC, ten of this method's conduction edges were within about 0.8 eV, as often high as low. MgO's was about 3 eV too low, and that of an oxide of Al and Ti 1.5 eV too high. So a change in the barrier for electrons between insulators was no better than predicting none.", "caveats": ["By our own rule, a cell is partly crystallised if its cations' strongest Bragg peak is over half a perfect crystal's. Glassy ones have 0.15 to 0.4 of it, and some lie between.", "The hybrid's gaps of these glasses can miss those of real films by about 2 eV either way. Silica's is 9.9 eV against a measured 8.9 (Afanas'ev and Stesmans, 2000), and MgO's barriers on GaN are 2.3 eV for holes and 0.1 for electrons, against a measured 1.2 and 2.8 (Supardan and colleagues, 2019)."], "against_photoemission": "This very pair wasn't compared. In the check's Ta₂O₅ on GaN, the insulator's conduction edge over the channel's valence edge is 0.78 eV above one group's measured value, and the barrier for holes is 0.44 eV above one group's measured value. This design may miss by another amount.", "quench_ps": 13.8, "partly_crystallised": false, "strongest_bragg_peak_of_the_cations": 0.26, "barriers_ev": {"electrons": 0.579, "holes": 1.355}, "r2scan_gap_at_one_k_point_ev": 2.344, "largest_force_left_ev_angstrom": 0.052, "structure_from_learned_potential": {"lattice_angstrom": [[9.567, 5.524, 0.0], [-9.567, 5.524, 0.0], [0.0, 0.0, 49.389]], "sites_fractional": [["Ga", 0.9989, 0.5007, 0.5705], ["Ga", 0.1699, 0.8405, 0.567], ["Ga", 0.0022, 0.0033, 0.567], ["Ga", 0.1683, 0.3348, 0.5671], ["Ga", 0.3297, 0.6652, 0.5702], ["Ga", 0.3377, 0.1756, 0.5674], ["Ga", 0.5065, 0.5069, 0.5662], ["Ga", 0.6678, 0.8348, 0.5665], ["Ga", 0.5055, 0.0043, 0.5693], ["Ga", 0.6675, 0.3326, 0.5676], ["Ga", 0.841, 0.6771, 0.5672], ["Ga", 0.8367, 0.1689, 0.5674], ["N", 0.1654, 0.6691, 0.5562], ["N", 0.3406, 0.0077, 0.5558], ["N", 0.169, 0.1694, 0.5545], ["N", 0.3368, 0.5036, 0.5554], ["N", 0.4967, 0.8326, 0.5564], ["N", 0.5059, 0.3391, 0.5539], ["N", 0.6724, 0.6712, 0.5536], ["N", 0.8345, 0.0018, 0.5544], ["N", 0.6702, 0.1686, 0.5549], ["N", 0.8346, 0.5037, 0.5567], ["N", 0.0051, 0.84, 0.5535], ["N", 0.0007, 0.3372, 0.5548], ["Ga", 0.1662, 0.6664, 0.5163], ["Ga", 0.3348, 0.0013, 0.5159], ["Ga", 0.167, 0.167, 0.5153], ["Ga", 0.3338, 0.5009, 0.5157], ["Ga", 0.4987, 0.8328, 0.5162], ["Ga", 0.5011, 0.3341, 0.515], ["Ga", 0.6677, 0.6672, 0.5149], ["Ga", 0.8336, 0.0003, 0.5152], ["Ga", 0.667, 0.1666, 0.5156], ["Ga", 0.834, 0.5005, 0.5163], ["Ga", 0.0005, 0.8342, 0.5148], ["Ga", 0.9997, 0.3341, 0.5157], ["N", 0.0, 0.5, 0.5025], ["N", 0.1667, 0.8333, 0.5025], ["N", 0.0, 0.0, 0.5025], ["N", 0.1667, 0.3333, 0.5025], ["N", 0.3333, 0.6667, 0.5025], ["N", 0.3333, 0.1667, 0.5025], ["N", 0.5, 0.5, 0.5025], ["N", 0.6667, 0.8333, 0.5025], ["N", 0.5, 0.0, 0.5025], ["N", 0.6667, 0.3333, 0.5025], ["N", 0.8333, 0.6667, 0.5025], ["N", 0.8333, 0.1667, 0.5025], ["Ga", 0.0, 0.5, 0.4629], ["Ga", 0.1667, 0.8333, 0.4629], ["Ga", 0.0, 0.0, 0.4629], ["Ga", 0.1667, 0.3333, 0.4629], ["Ga", 0.3333, 0.6667, 0.4629], ["Ga", 0.3333, 0.1667, 0.4629], ["Ga", 0.5, 0.5, 0.4629], ["Ga", 0.6667, 0.8333, 0.4629], ["Ga", 0.5, 0.0, 0.4629], ["Ga", 0.6667, 0.3333, 0.4629], ["Ga", 0.8333, 0.6667, 0.4629], ["Ga", 0.8333, 0.1667, 0.4629], ["N", 0.1667, 0.6667, 0.45], ["N", 0.3333, 1.0, 0.45], ["N", 0.1667, 0.1667, 0.45], ["N", 0.3333, 0.5, 0.45], ["N", 0.5, 0.8333, 0.45], ["N", 0.5, 0.3333, 0.45], ["N", 0.6667, 0.6667, 0.45], ["N", 0.8333, 1.0, 0.45], ["N", 0.6667, 0.1667, 0.45], ["N", 0.8333, 0.5, 0.45], ["N", 0.0, 0.8333, 0.45], ["N", 1.0, 0.3333, 0.45], ["Ga", 0.1667, 0.6667, 0.4103], ["Ga", 0.3333, 1.0, 0.4103], ["Ga", 0.1667, 0.1667, 0.4103], ["Ga", 0.3333, 0.5, 0.4103], ["Ga", 0.5, 0.8333, 0.4103], ["Ga", 0.5, 0.3333, 0.4103], ["Ga", 0.6667, 0.6667, 0.4103], ["Ga", 0.8333, 1.0, 0.4103], ["Ga", 0.6667, 0.1667, 0.4103], ["Ga", 0.8333, 0.5, 0.4103], ["Ga", 0.0, 0.8333, 0.4103], ["Ga", 1.0, 0.3333, 0.4103], ["N", 0.0, 0.5, 0.3974], ["N", 0.1667, 0.8333, 0.3974], ["N", 0.0, 0.0, 0.3974], ["N", 0.1667, 0.3333, 0.3974], ["N", 0.3333, 0.6667, 0.3974], ["N", 0.3333, 0.1667, 0.3974], ["N", 0.5, 0.5, 0.3974], ["N", 0.6667, 0.8333, 0.3974], ["N", 0.5, 0.0, 0.3974], ["N", 0.6667, 0.3333, 0.3974], ["N", 0.8333, 0.6667, 0.3974], ["N", 0.8333, 0.1667, 0.3974], ["Ga", 0.0, 0.5, 0.3577], ["Ga", 0.1667, 0.8333, 0.3577], ["Ga", 0.0, 0.0, 0.3577], ["Ga", 0.1667, 0.3333, 0.3577], ["Ga", 0.3333, 0.6667, 0.3577], ["Ga", 0.3333, 0.1667, 0.3577], ["Ga", 0.5, 0.5, 0.3577], ["Ga", 0.6667, 0.8333, 0.3577], ["Ga", 0.5, 0.0, 0.3577], ["Ga", 0.6667, 0.3333, 0.3577], ["Ga", 0.8333, 0.6667, 0.3577], ["Ga", 0.8333, 0.1667, 0.3577], ["N", 0.1667, 0.6667, 0.3448], ["N", 0.3333, 1.0, 0.3448], ["N", 0.1667, 0.1667, 0.3448], ["N", 0.3333, 0.5, 0.3448], ["N", 0.5, 0.8333, 0.3448], ["N", 0.5, 0.3333, 0.3448], ["N", 0.6667, 0.6667, 0.3448], ["N", 0.8333, 1.0, 0.3448], ["N", 0.6667, 0.1667, 0.3448], ["N", 0.8333, 0.5, 0.3448], ["N", 0.0, 0.8333, 0.3448], ["N", 1.0, 0.3333, 0.3448], ["H", 0.3333, 1.0, 0.3241], ["H", 0.1667, 0.1667, 0.3241], ["H", 0.3333, 0.5, 0.3241], ["H", 0.5, 0.8333, 0.3241], ["H", 0.6667, 0.6667, 0.3241], ["H", 0.6667, 0.1667, 0.3241], ["H", 0.8333, 0.5, 0.3241], ["H", 0.0, 0.8333, 0.3241], ["H", 1.0, 0.3333, 0.3241], ["Ga", 0.9995, 0.4989, 0.0015], ["Ga", 0.1651, 0.8308, 0.9994], ["Ga", 0.0019, 0.0025, 0.0006], ["Ga", 0.1675, 0.3336, 0.0021], ["Ga", 0.3322, 0.6655, 0.0007], ["Ga", 0.3332, 0.1671, 0.9991], ["Ga", 0.4994, 0.4988, 0.0024], ["Ga", 0.6671, 0.835, 0.001], ["Ga", 0.498, 0.999, 0.9993], ["Ga", 0.6624, 0.3299, 0.9987], ["Ga", 0.8341, 0.669, 0.0003], ["Ga", 0.8316, 0.1674, 0.0009], ["N", 0.166, 0.6661, 0.0137], ["N", 0.3303, 0.9977, 0.0125], ["N", 0.1682, 0.1671, 0.0131], ["N", 0.3326, 0.5009, 0.0138], ["N", 0.499, 0.8331, 0.0125], ["N", 0.4988, 0.3317, 0.0136], ["N", 0.6665, 0.6675, 0.0136], ["N", 0.8344, 0.0025, 0.0135], ["N", 0.6642, 0.165, 0.013], ["N", 0.8302, 0.4986, 0.0118], ["N", 0.002, 0.8349, 0.0131], ["N", 0.9995, 0.3328, 0.0142], ["Ga", 0.1668, 0.6671, 0.0528], ["Ga", 0.3328, 0.9995, 0.052], ["Ga", 0.1674, 0.1663, 0.0526], ["Ga", 0.3332, 0.5004, 0.0531], ["Ga", 0.4999, 0.8338, 0.0523], ["Ga", 0.4999, 0.3323, 0.0526], ["Ga", 0.667, 0.667, 0.0528], ["Ga", 0.8339, 0.0008, 0.0527], ["Ga", 0.6662, 0.1665, 0.0523], ["Ga", 0.8323, 0.4994, 0.0521], ["Ga", 0.0009, 0.8337, 0.0524], ["Ga", 0.9998, 0.3332, 0.0531], ["N", 0.0, 0.5, 0.0655], ["N", 0.1667, 0.8333, 0.0655], ["N", 0.0, 0.0, 0.0655], ["N", 0.1667, 0.3333, 0.0655], ["N", 0.3333, 0.6667, 0.0655], ["N", 0.3333, 0.1667, 0.0655], ["N", 0.5, 0.5, 0.0655], ["N", 0.6667, 0.8333, 0.0655], ["N", 0.5, 0.0, 0.0655], ["N", 0.6667, 0.3333, 0.0655], ["N", 0.8333, 0.6667, 0.0655], ["N", 0.8333, 0.1667, 0.0655], ["Ga", 0.0, 0.5, 0.1052], ["Ga", 0.1667, 0.8333, 0.1052], ["Ga", 0.0, 0.0, 0.1052], ["Ga", 0.1667, 0.3333, 0.1052], ["Ga", 0.3333, 0.6667, 0.1052], ["Ga", 0.3333, 0.1667, 0.1052], ["Ga", 0.5, 0.5, 0.1052], ["Ga", 0.6667, 0.8333, 0.1052], ["Ga", 0.5, 0.0, 0.1052], ["Ga", 0.6667, 0.3333, 0.1052], ["Ga", 0.8333, 0.6667, 0.1052], ["Ga", 0.8333, 0.1667, 0.1052], ["N", 0.1667, 0.6667, 0.1181], ["N", 0.3333, 1.0, 0.1181], ["N", 0.1667, 0.1667, 0.1181], ["N", 0.3333, 0.5, 0.1181], ["N", 0.5, 0.8333, 0.1181], ["N", 0.5, 0.3333, 0.1181], ["N", 0.6667, 0.6667, 0.1181], ["N", 0.8333, 1.0, 0.1181], ["N", 0.6667, 0.1667, 0.1181], ["N", 0.8333, 0.5, 0.1181], ["N", 0.0, 0.8333, 0.1181], ["N", 1.0, 0.3333, 0.1181], ["Ga", 0.1667, 0.6667, 0.1578], ["Ga", 0.3333, 1.0, 0.1578], ["Ga", 0.1667, 0.1667, 0.1578], ["Ga", 0.3333, 0.5, 0.1578], ["Ga", 0.5, 0.8333, 0.1578], ["Ga", 0.5, 0.3333, 0.1578], ["Ga", 0.6667, 0.6667, 0.1578], ["Ga", 0.8333, 1.0, 0.1578], ["Ga", 0.6667, 0.1667, 0.1578], ["Ga", 0.8333, 0.5, 0.1578], ["Ga", 0.0, 0.8333, 0.1578], ["Ga", 1.0, 0.3333, 0.1578], ["N", 0.0, 0.5, 0.1707], ["N", 0.1667, 0.8333, 0.1707], ["N", 0.0, 0.0, 0.1707], ["N", 0.1667, 0.3333, 0.1707], ["N", 0.3333, 0.6667, 0.1707], ["N", 0.3333, 0.1667, 0.1707], ["N", 0.5, 0.5, 0.1707], ["N", 0.6667, 0.8333, 0.1707], ["N", 0.5, 0.0, 0.1707], ["N", 0.6667, 0.3333, 0.1707], ["N", 0.8333, 0.6667, 0.1707], ["N", 0.8333, 0.1667, 0.1707], ["Ga", 0.0, 0.5, 0.2103], ["Ga", 0.1667, 0.8333, 0.2103], ["Ga", 0.0, 0.0, 0.2103], ["Ga", 0.1667, 0.3333, 0.2103], ["Ga", 0.3333, 0.6667, 0.2103], ["Ga", 0.3333, 0.1667, 0.2103], ["Ga", 0.5, 0.5, 0.2103], ["Ga", 0.6667, 0.8333, 0.2103], ["Ga", 0.5, 0.0, 0.2103], ["Ga", 0.6667, 0.3333, 0.2103], ["Ga", 0.8333, 0.6667, 0.2103], ["Ga", 0.8333, 0.1667, 0.2103], ["N", 0.1667, 0.6667, 0.2233], ["N", 0.3333, 1.0, 0.2233], ["N", 0.1667, 0.1667, 0.2233], ["N", 0.3333, 0.5, 0.2233], ["N", 0.5, 0.8333, 0.2233], ["N", 0.5, 0.3333, 0.2233], ["N", 0.6667, 0.6667, 0.2233], ["N", 0.8333, 1.0, 0.2233], ["N", 0.6667, 0.1667, 0.2233], ["N", 0.8333, 0.5, 0.2233], ["N", 0.0, 0.8333, 0.2233], ["N", 1.0, 0.3333, 0.2233], ["H", 0.3333, 1.0, 0.244], ["H", 0.1667, 0.1667, 0.244], ["H", 0.3333, 0.5, 0.244], ["H", 0.5, 0.8333, 0.244], ["H", 0.6667, 0.6667, 0.244], ["H", 0.6667, 0.1667, 0.244], ["H", 0.8333, 0.5, 0.244], ["H", 0.0, 0.8333, 0.244], ["H", 1.0, 0.3333, 0.244], ["O", 0.6197, 0.8103, 0.8216], ["O", 0.2381, 0.4891, 0.712], ["Nb", 0.1705, 0.9211, 0.8936], ["O", 0.6262, 0.3003, 0.9625], ["O", 0.3624, 0.0819, 0.6971], ["Nb", 0.0634, 0.1888, 0.8822], ["O", 0.3396, 0.163, 0.9622], ["Nb", 0.5412, 0.648, 0.8355], ["O", 0.67, 0.8091, 0.6032], ["O", 0.7907, 0.5469, 0.8983], ["O", 0.931, 0.7906, 0.8599], ["O", 0.3199, 0.8277, 0.7244], ["O", 0.2106, 0.3601, 0.8803], ["O", 0.5323, 0.0171, 0.6064], ["Nb", 0.5221, 0.3621, 0.6234], ["O", 0.0196, 0.4951, 0.9639], ["O", 0.2354, 0.9348, 0.6554], ["O", 0.3768, 0.7649, 0.6777], ["O", 0.4761, 0.1793, 0.6451], ["O", 0.8284, 0.3384, 0.8783], ["Ta", 0.9575, 0.6708, 0.7166], ["O", 0.3227, 0.0195, 0.9152], ["Ta", 0.173, 0.6556, 0.9433], ["O", 0.4065, 0.6614, 0.8645], ["O", 0.1851, 0.8394, 0.8608], ["O", 0.6549, 0.8589, 0.7035], ["Nb", 0.0099, 0.3178, 0.9445], ["O", 0.1067, 0.8201, 0.6999], ["Nb", 0.3067, 0.8942, 0.6888], ["Nb", 0.8345, 0.8509, 0.9462], ["O", 0.0305, 0.3897, 0.8099], ["Ta", 0.7977, 0.6484, 0.7828], ["O", 0.4572, 0.69, 0.7382], ["O", 0.6428, 0.5636, 0.8151], ["O", 0.831, 0.1462, 0.6048], ["Nb", 0.9152, 0.0877, 0.6308], ["O", 0.7535, 0.2783, 0.8246], ["O", 0.8701, 0.732, 0.6036], ["O", 0.5181, 0.0084, 0.6676], ["O", 0.1343, 0.0647, 0.8807], ["O", 0.8389, 0.7049, 0.964], ["Ta", 0.2651, 0.6402, 0.7352], ["Ta", 0.1965, 0.5558, 0.8094], ["O", 0.7645, 0.4691, 0.7853], ["O", 0.8486, 0.2068, 0.9639], ["O", 0.1501, 0.7874, 0.9623], ["Ta", 0.8861, 0.507, 0.6539], ["O", 0.5794, 0.7144, 0.6529], ["Nb", 0.4988, 0.5085, 0.9293], ["Nb", 0.7154, 0.7089, 0.627], ["O", 0.3154, 0.6616, 0.9629], ["O", 0.0885, 0.4744, 0.9186], ["Ta", 0.0525, 0.8833, 0.6303], ["O", 0.1629, 0.8798, 0.6029], ["Nb", 0.6246, 0.6915, 0.7236], ["O", 0.2826, 0.6253, 0.6067], ["O", 0.8571, 0.5228, 0.6906], ["O", 0.5905, 0.3473, 0.857], ["O", 0.9265, 0.6974, 0.754], ["Ta", 0.1466, 0.4728, 0.6262], ["Ta", 0.0302, 0.7286, 0.8357], ["Nb", 0.6419, 0.3703, 0.8176], ["O", 0.9457, 0.7719, 0.8065], ["Ta", 0.3022, 0.1455, 0.6661], ["O", 0.9116, 0.5408, 0.8398], ["O", 0.5049, 0.5323, 0.703], ["O", 0.1263, 0.0719, 0.6486], ["O", 0.8642, 0.8773, 0.6445], ["O", 0.3549, 0.5425, 0.8177], ["O", 0.9858, 0.1897, 0.9155], ["O", 0.0707, 0.5953, 0.7278], ["O", 0.365, 0.5426, 0.9145], ["O", 0.6034, 0.191, 0.9105], ["Nb", 0.3228, 0.4292, 0.686], ["O", 0.239, 0.2371, 0.6925], ["O", 0.7069, 0.5265, 0.6405], ["O", 0.9818, 0.7095, 0.6475], ["O", 0.4869, 0.0099, 0.9622], ["O", 0.721, 0.0189, 0.6488], ["O", 0.367, 0.2483, 0.6023], ["O", 0.7958, 0.7091, 0.7118], ["O", 0.7693, 0.3069, 0.6492], ["O", 0.1462, 0.3372, 0.6034], ["O", 0.056, 0.5147, 0.6575], ["O", 0.1707, 0.7102, 0.8149], ["O", 0.1531, 0.33, 0.9643], ["O", 0.6383, 0.2998, 0.6054], ["Ta", 0.62, 0.1306, 0.6362], ["Ta", 0.5726, 0.8593, 0.6708], ["O", 0.4128, 0.3488, 0.6563], ["O", 0.9863, 0.9982, 0.9632], ["O", 0.6904, 0.8556, 0.9639], ["O", 0.4802, 0.493, 0.9657], ["O", 0.0146, 0.2482, 0.6478], ["Ta", 0.9189, 0.3541, 0.8447], ["Nb", 0.2552, 0.5723, 0.8861], ["Nb", 0.6706, 0.3545, 0.8903], ["O", 0.9915, 0.4846, 0.608], ["O", 0.6473, 0.6616, 0.8683], ["O", 0.2804, 0.489, 0.655], ["O", 0.5522, 0.5289, 0.6035], ["O", 0.2252, 0.5862, 0.7719], ["O", 0.0121, 0.8006, 0.9122], ["Ta", 0.4808, 0.1497, 0.943], ["O", 0.6748, 0.6796, 0.7605], ["O", 0.9535, 0.2017, 0.8545], ["O", 0.4901, 0.2506, 0.803], ["Ta", 0.8074, 0.7245, 0.8895], ["O", 0.511, 0.3605, 0.9139], ["O", 0.8465, 0.8966, 0.9071], ["O", 0.1245, 0.5141, 0.8554], ["O", 0.2462, 0.7215, 0.9068], ["O", 0.006, 0.0178, 0.6044], ["O", 0.6694, 0.6653, 0.9233]]}, "structure_after_r2scan": {"lattice_angstrom": [[9.567, 5.524, 0.0], [-9.567, 5.524, 0.0], [0.0, 0.0, 49.389]], "sites_fractional": [["Ga", 0.9976, 0.4976, 0.5703], ["Ga", 0.1686, 0.8362, 0.5668], ["Ga", 0.0008, 0.9986, 0.567], ["Ga", 0.1652, 0.3312, 0.5675], ["Ga", 0.3299, 0.6634, 0.5697], ["Ga", 0.3355, 0.1725, 0.5674], ["Ga", 0.505, 0.5022, 0.5668], ["Ga", 0.6671, 0.8306, 0.5671], ["Ga", 0.5031, 0.0002, 0.5691], ["Ga", 0.6654, 0.3284, 0.5672], ["Ga", 0.8394, 0.6722, 0.5669], ["Ga", 0.833, 0.1639, 0.5684], ["N", 0.165, 0.6655, 0.556], ["N", 0.3385, 0.0048, 0.5559], ["N", 0.1668, 0.1667, 0.5547], ["N", 0.3351, 0.4997, 0.5558], ["N", 0.4973, 0.8298, 0.5563], ["N", 0.5038, 0.3357, 0.5538], ["N", 0.6705, 0.6671, 0.5538], ["N", 0.8333, 0.9986, 0.5548], ["N", 0.6684, 0.1642, 0.5548], ["N", 0.8332, 0.4995, 0.5564], ["N", 0.0037, 0.8359, 0.5534], ["N", 0.9976, 0.3325, 0.5553], ["Ga", 0.1661, 0.6659, 0.5161], ["Ga", 0.3346, 0.0011, 0.5159], ["Ga", 0.1667, 0.1668, 0.5154], ["Ga", 0.3336, 0.5002, 0.5159], ["Ga", 0.4991, 0.8326, 0.5161], ["Ga", 0.5007, 0.3339, 0.515], ["Ga", 0.6674, 0.6667, 0.515], ["Ga", 0.8334, 0.0001, 0.5155], ["Ga", 0.6671, 0.1661, 0.5155], ["Ga", 0.8338, 0.4999, 0.5161], ["Ga", 0.0004, 0.8339, 0.5148], ["Ga", 0.9991, 0.3333, 0.5159], ["N", 0.0, 0.5, 0.5025], ["N", 0.1667, 0.8333, 0.5025], ["N", 0.0, 0.0, 0.5025], ["N", 0.1667, 0.3333, 0.5025], ["N", 0.3333, 0.6667, 0.5025], ["N", 0.3333, 0.1667, 0.5025], ["N", 0.5, 0.5, 0.5025], ["N", 0.6667, 0.8333, 0.5025], ["N", 0.5, 0.0, 0.5025], ["N", 0.6667, 0.3333, 0.5025], ["N", 0.8333, 0.6667, 0.5025], ["N", 0.8333, 0.1667, 0.5025], ["Ga", 0.0, 0.5, 0.4629], ["Ga", 0.1667, 0.8333, 0.4629], ["Ga", 0.0, 0.0, 0.4629], ["Ga", 0.1667, 0.3333, 0.4629], ["Ga", 0.3333, 0.6667, 0.4629], ["Ga", 0.3333, 0.1667, 0.4629], ["Ga", 0.5, 0.5, 0.4629], ["Ga", 0.6667, 0.8333, 0.4629], ["Ga", 0.5, 0.0, 0.4629], ["Ga", 0.6667, 0.3333, 0.4629], ["Ga", 0.8333, 0.6667, 0.4629], ["Ga", 0.8333, 0.1667, 0.4629], ["N", 0.1667, 0.6667, 0.45], ["N", 0.3333, 1.0, 0.45], ["N", 0.1667, 0.1667, 0.45], ["N", 0.3333, 0.5, 0.45], ["N", 0.5, 0.8333, 0.45], ["N", 0.5, 0.3333, 0.45], ["N", 0.6667, 0.6667, 0.45], ["N", 0.8333, 1.0, 0.45], ["N", 0.6667, 0.1667, 0.45], ["N", 0.8333, 0.5, 0.45], ["N", 0.0, 0.8333, 0.45], ["N", 1.0, 0.3333, 0.45], ["Ga", 0.1667, 0.6667, 0.4103], ["Ga", 0.3333, 1.0, 0.4103], ["Ga", 0.1667, 0.1667, 0.4103], ["Ga", 0.3333, 0.5, 0.4103], ["Ga", 0.5, 0.8333, 0.4103], ["Ga", 0.5, 0.3333, 0.4103], ["Ga", 0.6667, 0.6667, 0.4103], ["Ga", 0.8333, 1.0, 0.4103], ["Ga", 0.6667, 0.1667, 0.4103], ["Ga", 0.8333, 0.5, 0.4103], ["Ga", 0.0, 0.8333, 0.4103], ["Ga", 1.0, 0.3333, 0.4103], ["N", 0.0, 0.5, 0.3974], ["N", 0.1667, 0.8333, 0.3974], ["N", 0.0, 0.0, 0.3974], ["N", 0.1667, 0.3333, 0.3974], ["N", 0.3333, 0.6667, 0.3974], ["N", 0.3333, 0.1667, 0.3974], ["N", 0.5, 0.5, 0.3974], ["N", 0.6667, 0.8333, 0.3974], ["N", 0.5, 0.0, 0.3974], ["N", 0.6667, 0.3333, 0.3974], ["N", 0.8333, 0.6667, 0.3974], ["N", 0.8333, 0.1667, 0.3974], ["Ga", 0.0, 0.5, 0.3577], ["Ga", 0.1667, 0.8333, 0.3577], ["Ga", 0.0, 0.0, 0.3577], ["Ga", 0.1667, 0.3333, 0.3577], ["Ga", 0.3333, 0.6667, 0.3577], ["Ga", 0.3333, 0.1667, 0.3577], ["Ga", 0.5, 0.5, 0.3577], ["Ga", 0.6667, 0.8333, 0.3577], ["Ga", 0.5, 0.0, 0.3577], ["Ga", 0.6667, 0.3333, 0.3577], ["Ga", 0.8333, 0.6667, 0.3577], ["Ga", 0.8333, 0.1667, 0.3577], ["N", 0.1667, 0.6667, 0.3448], ["N", 0.3333, 1.0, 0.3448], ["N", 0.1667, 0.1667, 0.3448], ["N", 0.3333, 0.5, 0.3448], ["N", 0.5, 0.8333, 0.3448], ["N", 0.5, 0.3333, 0.3448], ["N", 0.6667, 0.6667, 0.3448], ["N", 0.8333, 1.0, 0.3448], ["N", 0.6667, 0.1667, 0.3448], ["N", 0.8333, 0.5, 0.3448], ["N", 0.0, 0.8333, 0.3448], ["N", 1.0, 0.3333, 0.3448], ["H", 0.3333, 1.0, 0.3241], ["H", 0.1667, 0.1667, 0.3241], ["H", 0.3333, 0.5, 0.3241], ["H", 0.5, 0.8333, 0.3241], ["H", 0.6667, 0.6667, 0.3241], ["H", 0.6667, 0.1667, 0.3241], ["H", 0.8333, 0.5, 0.3241], ["H", 0.0, 0.8333, 0.3241], ["H", 1.0, 0.3333, 0.3241], ["Ga", 0.0003, 0.5009, 0.9999], ["Ga", 0.1654, 0.831, 0.9997], ["Ga", 0.0004, 0.0016, 0.0011], ["Ga", 0.1673, 0.3344, 0.0016], ["Ga", 0.3298, 0.6665, 0.9986], ["Ga", 0.3331, 0.1664, 0.9988], ["Ga", 0.4994, 0.4992, 0.0028], ["Ga", 0.6654, 0.835, 0.0008], ["Ga", 0.4976, 0.9993, 0.9998], ["Ga", 0.6619, 0.3297, 0.9987], ["Ga", 0.8339, 0.6684, 0.0009], ["Ga", 0.8327, 0.1695, 0.0004], ["N", 0.1654, 0.6651, 0.0135], ["N", 0.3306, 0.9988, 0.0127], ["N", 0.1681, 0.1676, 0.0127], ["N", 0.3327, 0.5028, 0.0131], ["N", 0.497, 0.832, 0.0121], ["N", 0.4983, 0.3313, 0.0135], ["N", 0.6667, 0.6683, 0.0136], ["N", 0.8329, 0.003, 0.0133], ["N", 0.665, 0.1656, 0.0129], ["N", 0.8307, 0.4981, 0.0116], ["N", 0.0013, 0.8347, 0.0134], ["N", 0.0003, 0.3352, 0.0136], ["Ga", 0.1667, 0.6665, 0.0525], ["Ga", 0.3327, 0.9998, 0.0521], ["Ga", 0.1676, 0.1667, 0.0525], ["Ga", 0.3329, 0.5011, 0.0526], ["Ga", 0.499, 0.833, 0.0521], ["Ga", 0.4998, 0.3321, 0.0526], ["Ga", 0.6671, 0.6673, 0.0529], ["Ga", 0.8333, 0.0008, 0.0526], ["Ga", 0.6663, 0.1665, 0.0523], ["Ga", 0.8328, 0.4992, 0.0519], ["Ga", 0.0009, 0.8336, 0.0526], ["Ga", 0.9999, 0.3338, 0.0528], ["N", 0.0, 0.5, 0.0655], ["N", 0.1667, 0.8333, 0.0655], ["N", 0.0, 0.0, 0.0655], ["N", 0.1667, 0.3333, 0.0655], ["N", 0.3333, 0.6667, 0.0655], ["N", 0.3333, 0.1667, 0.0655], ["N", 0.5, 0.5, 0.0655], ["N", 0.6667, 0.8333, 0.0655], ["N", 0.5, 0.0, 0.0655], ["N", 0.6667, 0.3333, 0.0655], ["N", 0.8333, 0.6667, 0.0655], ["N", 0.8333, 0.1667, 0.0655], ["Ga", 0.0, 0.5, 0.1052], ["Ga", 0.1667, 0.8333, 0.1052], ["Ga", 0.0, 0.0, 0.1052], ["Ga", 0.1667, 0.3333, 0.1052], ["Ga", 0.3333, 0.6667, 0.1052], ["Ga", 0.3333, 0.1667, 0.1052], ["Ga", 0.5, 0.5, 0.1052], ["Ga", 0.6667, 0.8333, 0.1052], ["Ga", 0.5, 0.0, 0.1052], ["Ga", 0.6667, 0.3333, 0.1052], ["Ga", 0.8333, 0.6667, 0.1052], ["Ga", 0.8333, 0.1667, 0.1052], ["N", 0.1667, 0.6667, 0.1181], ["N", 0.3333, 1.0, 0.1181], ["N", 0.1667, 0.1667, 0.1181], ["N", 0.3333, 0.5, 0.1181], ["N", 0.5, 0.8333, 0.1181], ["N", 0.5, 0.3333, 0.1181], ["N", 0.6667, 0.6667, 0.1181], ["N", 0.8333, 1.0, 0.1181], ["N", 0.6667, 0.1667, 0.1181], ["N", 0.8333, 0.5, 0.1181], ["N", 0.0, 0.8333, 0.1181], ["N", 1.0, 0.3333, 0.1181], ["Ga", 0.1667, 0.6667, 0.1578], ["Ga", 0.3333, 1.0, 0.1578], ["Ga", 0.1667, 0.1667, 0.1578], ["Ga", 0.3333, 0.5, 0.1578], ["Ga", 0.5, 0.8333, 0.1578], ["Ga", 0.5, 0.3333, 0.1578], ["Ga", 0.6667, 0.6667, 0.1578], ["Ga", 0.8333, 1.0, 0.1578], ["Ga", 0.6667, 0.1667, 0.1578], ["Ga", 0.8333, 0.5, 0.1578], ["Ga", 0.0, 0.8333, 0.1578], ["Ga", 1.0, 0.3333, 0.1578], ["N", 0.0, 0.5, 0.1707], ["N", 0.1667, 0.8333, 0.1707], ["N", 0.0, 0.0, 0.1707], ["N", 0.1667, 0.3333, 0.1707], ["N", 0.3333, 0.6667, 0.1707], ["N", 0.3333, 0.1667, 0.1707], ["N", 0.5, 0.5, 0.1707], ["N", 0.6667, 0.8333, 0.1707], ["N", 0.5, 0.0, 0.1707], ["N", 0.6667, 0.3333, 0.1707], ["N", 0.8333, 0.6667, 0.1707], ["N", 0.8333, 0.1667, 0.1707], ["Ga", 0.0, 0.5, 0.2103], ["Ga", 0.1667, 0.8333, 0.2103], ["Ga", 0.0, 0.0, 0.2103], ["Ga", 0.1667, 0.3333, 0.2103], ["Ga", 0.3333, 0.6667, 0.2103], ["Ga", 0.3333, 0.1667, 0.2103], ["Ga", 0.5, 0.5, 0.2103], ["Ga", 0.6667, 0.8333, 0.2103], ["Ga", 0.5, 0.0, 0.2103], ["Ga", 0.6667, 0.3333, 0.2103], ["Ga", 0.8333, 0.6667, 0.2103], ["Ga", 0.8333, 0.1667, 0.2103], ["N", 0.1667, 0.6667, 0.2233], ["N", 0.3333, 1.0, 0.2233], ["N", 0.1667, 0.1667, 0.2233], ["N", 0.3333, 0.5, 0.2233], ["N", 0.5, 0.8333, 0.2233], ["N", 0.5, 0.3333, 0.2233], ["N", 0.6667, 0.6667, 0.2233], ["N", 0.8333, 1.0, 0.2233], ["N", 0.6667, 0.1667, 0.2233], ["N", 0.8333, 0.5, 0.2233], ["N", 0.0, 0.8333, 0.2233], ["N", 1.0, 0.3333, 0.2233], ["H", 0.3333, 1.0, 0.244], ["H", 0.1667, 0.1667, 0.244], ["H", 0.3333, 0.5, 0.244], ["H", 0.5, 0.8333, 0.244], ["H", 0.6667, 0.6667, 0.244], ["H", 0.6667, 0.1667, 0.244], ["H", 0.8333, 0.5, 0.244], ["H", 0.0, 0.8333, 0.244], ["H", 1.0, 0.3333, 0.244], ["O", 0.6254, 0.7882, 0.8192], ["O", 0.2313, 0.459, 0.7115], ["Nb", 0.1868, 0.9059, 0.892], ["O", 0.6291, 0.2984, 0.9624], ["O", 0.3589, 0.0535, 0.6979], ["Nb", 0.0693, 0.1728, 0.8837], ["O", 0.3418, 0.1608, 0.9616], ["Nb", 0.5477, 0.6293, 0.8344], ["O", 0.6751, 0.8013, 0.6035], ["O", 0.7975, 0.5292, 0.9012], ["O", 0.9619, 0.7732, 0.865], ["O", 0.3099, 0.7952, 0.7252], ["O", 0.2168, 0.3427, 0.8809], ["O", 0.5237, 0.0006, 0.6061], ["Nb", 0.5196, 0.3449, 0.6237], ["O", 0.0168, 0.4993, 0.9618], ["O", 0.2293, 0.901, 0.6565], ["O", 0.3708, 0.7357, 0.6786], ["O", 0.4705, 0.1542, 0.6442], ["O", 0.8421, 0.3283, 0.8793], ["Ta", 0.9531, 0.6389, 0.7172], ["O", 0.3398, 0.0158, 0.9126], ["Ta", 0.1647, 0.6641, 0.9403], ["O", 0.4232, 0.6391, 0.8646], ["O", 0.2121, 0.8409, 0.8581], ["O", 0.6514, 0.8311, 0.7044], ["Nb", 0.0146, 0.322, 0.9436], ["O", 0.0995, 0.7911, 0.7012], ["Nb", 0.3007, 0.8661, 0.6894], ["Nb", 0.831, 0.8413, 0.9471], ["O", 0.0344, 0.3697, 0.81], ["Ta", 0.7982, 0.6242, 0.7836], ["O", 0.4487, 0.6549, 0.7386], ["O", 0.6442, 0.5374, 0.8157], ["O", 0.8176, 0.1337, 0.6058], ["Nb", 0.8977, 0.056, 0.6301], ["O", 0.763, 0.2619, 0.826], ["O", 0.867, 0.7128, 0.6037], ["O", 0.5117, 0.9816, 0.6684], ["O", 0.1363, 0.0459, 0.8827], ["O", 0.8381, 0.6967, 0.964], ["Ta", 0.2587, 0.6094, 0.7354], ["Ta", 0.2016, 0.5352, 0.8101], ["O", 0.7638, 0.4442, 0.7856], ["O", 0.8559, 0.2106, 0.9636], ["O", 0.1533, 0.7925, 0.9635], ["Ta", 0.882, 0.4847, 0.6532], ["O", 0.5755, 0.6914, 0.653], ["Nb", 0.5052, 0.4927, 0.9297], ["Nb", 0.7106, 0.6894, 0.6269], ["O", 0.3044, 0.6633, 0.9612], ["O", 0.0939, 0.4755, 0.9168], ["Ta", 0.0496, 0.8618, 0.6306], ["O", 0.1603, 0.8609, 0.6031], ["Nb", 0.6203, 0.6634, 0.7242], ["O", 0.292, 0.63, 0.6067], ["O", 0.853, 0.4952, 0.6898], ["O", 0.6001, 0.328, 0.858], ["O", 0.9248, 0.671, 0.7546], ["Ta", 0.1558, 0.4773, 0.6255], ["Ta", 0.0452, 0.7159, 0.8356], ["Nb", 0.6449, 0.3445, 0.8184], ["O", 0.9445, 0.7499, 0.8083], ["Ta", 0.3039, 0.1213, 0.6668], ["O", 0.9266, 0.5285, 0.8407], ["O", 0.4976, 0.5067, 0.7028], ["O", 0.1361, 0.05, 0.6474], ["O", 0.8623, 0.8559, 0.6449], ["O", 0.3627, 0.5242, 0.8168], ["O", 0.9901, 0.1842, 0.916], ["O", 0.0603, 0.5581, 0.728], ["O", 0.3656, 0.5175, 0.9157], ["O", 0.6182, 0.1783, 0.9119], ["Nb", 0.317, 0.4025, 0.6856], ["O", 0.236, 0.2108, 0.6924], ["O", 0.7017, 0.5087, 0.6406], ["O", 0.9766, 0.6864, 0.6476], ["O", 0.4882, 0.0087, 0.9627], ["O", 0.7071, 0.9875, 0.6487], ["O", 0.3623, 0.2394, 0.6025], ["O", 0.7859, 0.6712, 0.7127], ["O", 0.7603, 0.284, 0.6484], ["O", 0.1395, 0.3317, 0.6043], ["O", 0.0514, 0.4891, 0.6573], ["O", 0.1799, 0.693, 0.8144], ["O", 0.1566, 0.3355, 0.9638], ["O", 0.6344, 0.2898, 0.6044], ["Ta", 0.6151, 0.1038, 0.6366], ["Ta", 0.5663, 0.8325, 0.672], ["O", 0.4151, 0.3261, 0.6575], ["O", 0.98, 0.9902, 0.9639], ["O", 0.6829, 0.8453, 0.9634], ["O", 0.4908, 0.489, 0.9659], ["O", 0.9961, 0.1948, 0.6511], ["Ta", 0.9318, 0.3401, 0.8452], ["Nb", 0.2703, 0.5605, 0.8869], ["Nb", 0.6823, 0.3363, 0.8912], ["O", 0.9952, 0.4841, 0.6079], ["O", 0.671, 0.6547, 0.8661], ["O", 0.2737, 0.4623, 0.6541], ["O", 0.5504, 0.516, 0.6039], ["O", 0.2221, 0.5602, 0.7721], ["O", 0.0721, 0.7564, 0.9137], ["Ta", 0.4842, 0.1472, 0.9428], ["O", 0.6724, 0.6504, 0.7612], ["O", 0.9602, 0.1862, 0.8555], ["O", 0.4927, 0.2207, 0.8045], ["Ta", 0.8126, 0.6998, 0.8901], ["O", 0.5183, 0.3437, 0.9147], ["O", 0.8814, 0.8754, 0.9087], ["O", 0.1387, 0.5, 0.8547], ["O", 0.2814, 0.7149, 0.9055], ["O", 0.0019, 0.0001, 0.6043], ["O", 0.6695, 0.6564, 0.9218]]}, "definitions": "The barrier for holes is the channel's valence edge less the insulator's, and that for electrons is the insulator's conduction edge less the channel's. By our own rule, the glass's valence edge passes over one filled level for every 20 anions, which in oxides usually puts it 0.2 to 0.7 eV under the highest, and with nitrogen can put it further. Its conduction edge passes over up to as many empty levels that are spread over fewer than ten atoms.", "run_times": ["r²SCAN and HSE06 on the channel's crystal (4 atoms): 11 s on 16 vCPUs (Intel Xeon).", "melt, quench and vibrations of the glass with PET-MAD, 6 runs (98 atoms): 1,525 to 1,622 s each on 4 vCPUs (AMD EPYC).", "r²SCAN relaxation of the glass in the DFT code, 6 runs (98 atoms): 204 to 607 s each on 16 vCPUs (AMD EPYC, Intel Xeon).", "levels of the glass in the DFT code, once with HSE06 and twice with dielectric-dependent PBE0, 6 runs (98 atoms): 235 to 574 s each on 16 vCPUs (AMD EPYC, Intel Xeon).", "melt and quench of the insulator on the channel with PET-MAD, 10 runs (282 atoms): 754 to 1,486 s each on 16 vCPUs (AMD EPYC, Intel Xeon).", "r²SCAN relaxation of the stack in the DFT code, 10 runs (372 atoms): 344 to 910 s each on 16 vCPUs (AMD EPYC, Intel Xeon)."]}